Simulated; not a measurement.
{"formula": "BaRhZnGa", "space_group": "R3m", "property": "electric field gradients and quadrupole couplings", "method": {"name": "r²SCAN", "program": "dft", "known_error": "In our tests on 74 crystals, 83 quadrupole couplings of various elements lay typically 10% from the measured ones, and within 25% four times in five, though small ones can be far off."}, "notes": ["The gradients are for atoms at rest. Vzz is the tensor's principal value of largest size. A coupling is the size of eQVzz/h, for the isotope's tabulated quadrupole moment Q (Stone, IAEA, INDC(NDS)-0833, 2021)."], "caution": "Some of these results are doubtful; see the notes after them.", "values": {"sites": {"Ba": {"Vzz_1e21_V_per_m2": -16.2, "asymmetry": 0.0, "isotope": "137Ba", "quadrupole_coupling_size_MHz": 92.4, "highest_NQR_line_MHz": 46.2}, "Rh": {"Vzz_1e21_V_per_m2": 9.14, "asymmetry": 0.0}, "Zn": {"Vzz_1e21_V_per_m2": 9.44, "asymmetry": 0.0, "isotope": "67Zn", "quadrupole_coupling_size_MHz": 27.9, "highest_NQR_line_MHz": 8.36}, "Ga": {"Vzz_1e21_V_per_m2": 13.3, "asymmetry": 0.0, "Vzz_axis": "along c", "isotope": "69Ga", "quadrupole_coupling_size_MHz": 54.9, "highest_NQR_line_MHz": 27.5}}}, "structure": {"cell": {"a": 4.384, "c": 17.238}, "sites": [["Ba", "3a", 0, 0, 0], ["Rh", "3a", 0, 0, 0.1867], ["Zn", "3a", 0, 0, 0.8138], ["Ga", "3a", 0, 0, 0.5207]], "relaxed_in": "r²SCAN", "starting_structure": "a calculated one from the Alexandria database"}, "ground_state": {"method": "r²SCAN", "program": "dft", "energy_above_hull_meV_per_atom": 61, "magnetic_order": "none"}, "notes_on_the_results": {"notes": ["By Löwdin's projections, Ga's p orbital along the axis of Vzz holds 0.74 electrons, and the two across it 0.93 each on average. These counts move charge from anions to cations, so they compare only between sites with like neighbours, and to about 0.03 electron. In our tests an imbalance of under 0.2 electron followed the gradient poorly.", "At Ba, Rh and Zn, a coarser mesh of k-points may change the gradient by up to a quarter, or by 0.04 × 10²¹ V/m² where it is small."]}, "run_times": {"this_property": ["r²SCAN single point with electric field gradients, 2 runs (4 atoms): 20 s (5,324 k-points) and 40 s (12,800 k-points) on 16 vCPUs (AMD EPYC).", "r²SCAN single point (4 atoms, 2,560 k-points): 37 s on 4 vCPUs (AMD EPYC).", "Together these used 18 vCPU-minutes."]}}